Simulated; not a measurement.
{"formula": "Ba3GeO5", "space_group": "P4/ncc", "property": "large polarons", "method": {"name": "r²SCAN, by Fröhlich's model and Feynman's solution of it, from the band masses, the Born charges and the vibrations at Γ", "program": "dft", "known_error": "In our tests on six simple semiconductors and halides, the electrons' coupling lay within 20% of the value that follows from measurements in five (listed by Devreese, arXiv:cond-mat/0004497) and was half of it in CuCl (whose measured phonon we took from memory), and holes, edges of d or f bands and compounds of Pb, Bi or Po weren't tested."}, "notes": ["Masses are in electron masses, at the polar phonons' energy from each band edge, and α is the Fröhlich coupling. The model leaves out short-range forces, which can trap a carrier whatever its α.", "The remaining notes are on the crystal's structure and ground state.", "The gap in r²SCAN is typically 20 to 30% too narrow, by our tests."], "caution": "Some of these results are doubtful; see the notes after them.", "structure": {"origin_choice": 2, "cell": {"a": 7.339, "c": 11.675}, "sites": [["Ba", "4c", 0.25, 0.25, -0.0009], ["Ba", "8f", 0.066, 0.934, 0.25], ["Ge", "4b", 0.75, 0.25, 0], ["O", "4c", 0.25, 0.25, 0.2752], ["O", "16g", 0.0985, 0.6356, 0.4074]], "relaxed_in": "r²SCAN", "starting_structure": "a calculated one from the Materials Project"}, "values": {"electron_frohlich_coupling": 2.6, "electron_polaron_binding_meV": 124, "electron_polaron_mass_m_e": 0.74, "hole_frohlich_coupling": 6.54, "hole_polaron_binding_meV": null, "hole_polaron_mass_m_e": null, "mean_longitudinal_polar_phonon_meV": 46}, "ground_state": {"method": "r²SCAN", "program": "dft", "energy_above_hull_meV_per_atom": 0, "magnetic_order": "none"}, "notes_on_the_results": {"notes": ["ε∞ is 3.65 and ε₀ is 19.1, and 1/ε∞ − 1/ε₀, as a mean over directions, is 0.222. The longitudinal polar modes that screen most lie between 22 and 93 meV. One mean stands for them only roughly.", "Electrons, at Γ: the conductivity mass is 0.44, and α uses ⟨√m⟩² = 0.44. Summed over the polar modes, α is 2.60, and with a mean phonon of 46 meV the length √(ħ/2mω) is 13.7 Å. The polaron is bound by 124 meV, and its mass is 0.74.", "Holes, at Γ: the conductivity mass is 1.8, and α uses ⟨√m⟩² = 2.8, over 4 bands. Summed over the polar modes, α is 6.54, and with a mean phonon of 46 meV the length √(ħ/2mω) is 5.4 Å. The polaron is bound by 345 meV, and its mass is 250. With the band's anisotropy, the coupling is taken to add to the polaron's mass as α = 10.42 would in a round band. The bands' mixing, which is left out, would make the polaron heavier. By direction and band, the masses run from about 0.49 to 17 or more, so one mass stands for them only roughly. The polaron's binding and mass count as no value, since so strongly coupled a carrier may well trap itself and hop, which a large polaron's model doesn't describe."]}, "run_times": {"this_property": ["r²SCAN DFPT Γ-point phonons, permittivity and Born charges with their ground state (36 atoms, 18 k-points, further k-points of its own for the field's response): 2.5 min on 16 vCPUs (AMD EPYC).", "r²SCAN single point with band energies (36 atoms, 18 k-points, bands at 49 k-points): 33 s on 16 vCPUs (AMD EPYC).", "Together these used 50 vCPU-minutes."]}}